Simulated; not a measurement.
{"formula": "ZnGaON", "space_group": "Pmc2_1", "property": "dielectric response", "method": {"name": "r²SCAN perturbation theory, at 0 K", "program": "dft", "known_error": "In our tests against measurements, in r²SCAN, electronic permittivities of main-group and closed-shell compounds were typically 4% too high (65 crystals), and static ones under 20 were 4% off (85, mostly measured at room temperature)."}, "notes": ["The indices and the reflectance, at normal incidence, hold well below the gap and above the vibrations, and the polarisability is by Clausius and Mossotti's relation. A single permittivity is a mean over directions, and the single index and the reflectance follow from the mean electronic permittivity. The principal indices are listed lowest first, and the birefringence is their spread.", "Tensors have x along a and y in the plane of a and b, and a Born tensor is that of the atom at its site's listed position, with a row for each direction of the field.", "The listed frequencies are harmonic, at Γ and transverse, with each degenerate set given once. Stability away from Γ wasn't calculated.", "The static permittivity is for a cell that keeps its shape, so it leaves out any part from a piezoelectric strain.", "The remaining notes are on the crystal's structure and ground state.", "The gap of an oxide of Zn, Cd, In or tetravalent Sn in r²SCAN is often half the real one."], "caution": "Some of these results are doubtful; see the notes after them.", "values": {"static_permittivity": 10.1, "electronic_permittivity": 4.93, "ionic_permittivity": 5.16, "refractive_index": 2.22, "principal_refractive_indices": [2.199, 2.216, 2.245], "birefringence": 0.045, "reflectance_below_the_gap": 0.144, "electronic_polarisability_Å3_per_formula_unit": 6.3, "static_permittivity_tensor": [[10.1, 0, 0], [0, 9.66, 0], [0, 0, 10.5]], "electronic_permittivity_tensor": [[4.84, 0, 0], [0, 4.91, 0], [0, 0, 5.04]], "born_charges_e": [{"site": "Zn", "mean": 2.02, "tensor": [[1.81, 0, 0], [0, 2.07, -0.03], [0, -0.05, 2.19]]}, {"site": "Ga", "mean": 2.75, "tensor": [[2.88, 0, 0], [0, 2.68, 0.03], [0, 0.02, 2.68]]}, {"site": "O", "mean": -2.44, "tensor": [[-2.11, 0, 0], [0, -2.56, -0.23], [0, -0.09, -2.64]]}, {"site": "N", "mean": -2.33, "tensor": [[-2.58, 0, 0], [0, -2.19, -0.1], [0, -0.06, -2.22]]}], "infrared_active_frequencies_cm-1": [114, 150, 153, 199, 259, 274, 295, 340, 429, 449, 469, 515, 578, 580, 637, 647, 686], "permittivity_that_each_adds": [0.02, 0.05, 0.16, 0.0, 0.12, 0.09, 0.0, 1.23, 1.3, 0.95, 0.35, 0.45, 0.01, 0.02, 0.03, 0.01, 0.38], "other_optical_frequencies_cm-1": [109, 114, 333, 670], "highest_polar_longitudinal_frequency_cm-1": 779}, "structure": {"cell": {"a": 3.203, "b": 5.593, "c": 5.199}, "sites": [["Zn", "2a", 0, 0.1532, 0], ["Ga", "2b", 0.5, 0.329, 0.4868], ["O", "2b", 0.5, 0.3481, 0.8582], ["N", "2a", 0, 0.1821, 0.3791]], "relaxed_in": "r²SCAN", "starting_structure": "a calculated one from the Open Quantum Materials Database"}, "ground_state": {"method": "r²SCAN", "program": "dft", "energy_above_hull_meV_per_atom": 42, "magnetic_order": "none"}, "notes_on_the_results": {"notes": ["The k-mesh may be coarse for the vibrations. It wasn't refined further, since a small error in their forces would change the static permittivity by under 4%.", "Of the 5.16 that the ions add to the mean permittivity, 1.30 comes from the vibration at 429 cm⁻¹ (kinetic energy 73% O and 15% Ga), 1.23 from that at 340 cm⁻¹ (89% O) and 0.95 from that at 449 cm⁻¹ (60% O, 23% N and 14% Ga). The lowest vibration that adds 0.1 or more is at 153 cm⁻¹ (55% Zn and 39% Ga), and adds 0.16. The polar vibrations' mean frequency, weighted by what each adds and taken over inverse squares, is 373 cm⁻¹. That leaves out those under 153 cm⁻¹, which together add only 0.07.", "The lowest optical vibration's kinetic energy is 88% Zn, and the highest one's 86% N and 13% Ga.", "The remaining notes are on the crystal's structure and ground state.", "The crystal lies 42 meV per atom above another structure of this formula, one from our own calculations in space group P3m1."]}, "run_times": {"this_property": ["r²SCAN DFPT Γ-point phonons, permittivity and Born charges with their ground state (8 atoms, 160 k-points, further k-points of its own for the field's response): 31 s on 16 vCPUs (AMD EPYC)."]}}